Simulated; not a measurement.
{"formula": "Ba3Ag3Sn8", "space_group": "C2/m", "property": "relaxed structure and formation energy", "method": {"name": "r²SCAN", "program": "dft", "known_error": "On alloys and other crystals with few anions or none in our tests, it missed measured formation enthalpies by 0.05 eV per atom and volumes by 1.5% on average. Its competing phases and elements may have used any of our builds. Put on one zero, their energies agreed within 0.13 meV per atom in nine of ten, but about one magnetic run in fifty ended in another state."}, "notes": ["A learned potential took the relaxation's first steps, and DFT finished it. No distortion of lower symmetry was looked for, except any that an order of spins or orbitals brings, so the crystal may be unstable against one.", "The values with spin–orbit coupling rest on a further run, with no atom moved. All the others leave it out.", "The hull is built from a list of measured and predicted phases of these elements, in the same method. Most of those were relaxed by a learned potential and then loosely by DFT, which in a few left the potential's cell as it was.", "In our tests the cohesive energies of 22 transition metals missed by 0.4 eV per atom on average, and a compound carries its elements' errors in proportion.", "The states at the Fermi level are averaged over about 0.1 eV.", "A label such as Ba1 counts that element's sites, in the structure's order.", "The formation energy is relative to bcc Ba, fcc Ag and grey Sn.", "Our list of phases has no other structure of this formula, so none was compared.", "r²SCAN puts grey tin, the reference for Sn, about 0.1 eV per atom too far below white tin, the metal (against the real difference in Mehl et al., arXiv:2010.07168). So a metal's formation energy can be about 0.1 eV too high for each Sn atom, as our fit to measured intermetallics also finds, with a wide scatter. That changes its energy above the hull only where elemental Sn is a competing phase."], "structure": {"cell": {"a": 18.099, "b": 5.066, "c": 10.755, "beta": 125.4}, "sites": [["Ba", "2a", 0, 0, 0], ["Ba", "4i", 0.3075, 0, 0.3122], ["Ag", "2c", 0, 0, 0.5], ["Ag", "4i", 0.3372, 0, 0.694], ["Sn", "4i", 0.1446, 0, 0.4207], ["Sn", "4i", 0.1508, 0, 0.8733], ["Sn", "4i", 0.348, 0, 0.9696], ["Sn", "4i", 0.4961, 0, 0.6953]], "relaxed_in": "r²SCAN", "before_relaxation": {"source": "a calculated one from the Alexandria database", "space_group": "C2/m", "cell": {"a": 18.053, "b": 5.156, "c": 10.789, "beta": 125.43}, "sites": [["Ba", "2a", 0, 0, 0], ["Ba", "4i", 0.3037, 0, 0.31], ["Ag", "2c", 0, 0, 0.5], ["Ag", "4i", 0.3366, 0, 0.6913], ["Sn", "4i", 0.1409, 0, 0.4187], ["Sn", "4i", 0.1501, 0, 0.8718], ["Sn", "4i", 0.3493, 0, 0.9706], ["Sn", "4i", 0.4973, 0, 0.6909]]}}, "values": {"formation_energy_eV_per_atom": -0.38, "energy_above_hull_meV_per_atom": 88, "cohesive_energy_eV_per_atom": 3.29, "band_gap_eV": 0.0, "states_at_fermi_level_per_eV_per_atom": 0.31, "unenhanced_sommerfeld_coefficient_mJ_per_K2_per_mol_of_atoms": 0.74, "density_g_per_cm3": 6.96, "volume_Å3_per_atom": 28.71, "magnetic_order": "none", "formation_energy_with_spin_orbit_eV_per_atom": -0.38, "band_gap_with_spin_orbit_eV": 0.0, "states_at_fermi_level_with_spin_orbit_per_eV_per_atom": 0.31, "dimensions_of_bonding": 3, "is_polar": false, "nearest_neighbours_Å": {"Ag–Sn": 2.86, "Sn–Sn": 3.03, "Ba–Sn": 3.51}, "neighbours": {"Ba1": "12 Sn (4 at 3.61, 4 at 3.69 and 4 at 4.11 Å) and 4 Ag at 3.83 Å", "Ba2": "10 Sn at 3.51 to 3.85 Å and 5 Ag (2 at 3.62, 2 at 3.81 and 1 at 3.82 Å) [1 more Sn at 4.15 Å]", "Ag1": "8 Sn (2 at 3.19, 2 at 3.30 and 4 at 3.32 Å) and 4 Ba at 3.81 Å", "Ag2": "5 Sn at 2.86 to 2.99 Å and 5 Ba (2 at 3.62, 1 at 3.82 and 2 at 3.83 Å)", "Sn1": "4 Ag (2 at 2.92, 1 at 2.99 and 1 at 3.19 Å), 2 Sn at 3.28 Å and 4 Ba (2 at 3.54, 1 at 3.69 and 1 at 3.75 Å)", "Sn2": "5 Sn (2 at 3.04, 1 at 3.09 and 2 at 3.42 Å), 1 Ag at 3.30 Å and 4 Ba (2 at 3.57, 1 at 3.69 and 1 at 3.85 Å)", "Sn3": "1 Ag at 2.86 Å, 4 Sn (1 at 3.03, 2 at 3.04 and 1 at 3.09 Å) and 4 Ba (2 at 3.61 and 2 at 3.69 Å) [1 more Ba at 4.15 Å]", "Sn4": "3 Ag (1 at 2.87 and 2 at 3.32 Å), 5 Sn (1 at 3.03, 2 at 3.28 and 2 at 3.42 Å) and 4 Ba (1 at 3.51, 1 at 3.60 and 2 at 4.11 Å)"}, "lowest_mixture_of_other_formulas": [{"formula": "Ba3Ag4Sn8", "space_group": "C2/m", "share_of_atoms": 0.536, "formation_energy_eV_per_atom": -0.44, "structure_is_by_analogy": true}, {"formula": "BaAgSn3", "space_group": "I4mm", "share_of_atoms": 0.357, "formation_energy_eV_per_atom": -0.442, "structure_is_by_analogy": true}, {"formula": "BaSn2", "space_group": "P-3m1", "share_of_atoms": 0.107, "formation_energy_eV_per_atom": -0.696, "structure_is_from": "the Materials Project"}], "energy_above_that_mixture_meV_per_atom": 88}, "notes_on_the_results": {"notes": ["No moments survive from a start with parallel spins."]}, "run_times": {"relaxation_and_ground_state": ["The learned potential PET-MAD, first guess at the structure, which DFT may not use (14 atoms): 12 s on 4 vCPUs (AMD EPYC).", "r²SCAN single point, 2 runs (14 atoms): 33 s (96 k-points, light settings) and 38 s (36 k-points, spin-polarised) on 4 vCPUs (Intel Xeon).", "r²SCAN single point, 2 runs (14 atoms): 18 s (96 k-points, spin-polarised, light settings) and 27 s (240 k-points) on 16 vCPUs (Intel Xeon).", "r²SCAN relaxation (14 atoms, 96 k-points, 9 steps): 49 s on 16 vCPUs (AMD EPYC).", "r²SCAN single point with band energies (14 atoms, 135 k-points, bands at 182 k-points): 49 s on 16 vCPUs (Intel Xeon).", "r²SCAN single point with density of states (14 atoms, 54 k-points, 432-point k-mesh for the density of states): 36 s on 16 vCPUs (Intel Xeon).", "r²SCAN+SOC single point with density of states (14 atoms, 54 k-points, 432-point k-mesh for the density of states): 1.8 min on 16 vCPUs (Intel Xeon).", "Together these used 82 vCPU-minutes."]}}